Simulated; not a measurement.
{"formula": "Sr4Zr4O11", "space_group": "Pm", "property": "vacancy", "of": {"defect": "O vacancy", "site": ["O", "1a", 0.5713, 0, 0.9492], "charge": 0}, "method": {"name": "r²SCAN supercell, relaxed in a fixed cell", "program": "dft", "known_error": "In 25 pure metals the vacancy's energy was 0.3 eV from the measured one on average and up to 1.1 eV off, and O's in twelve oxides 0.8 eV and up to 1.9; no alloy or metallic compound was checked, and of magnetic compounds only two oxides, whose O vacancies were 0.3 and 0.9 eV too high."}, "notes": ["It is in a supercell of 76 atoms that repeats every 11.6 Å.", "In the compound the chemical potential of O is at most its element's, and wherever it is lower, the vacancy costs less by as much.", "Only the neutral defect was calculated, though in a crystal with a gap a charged one may cost less.", "An element's sites are numbered in the order in which the structure lists them."], "caution": "The crystal's structure or ground state is in some doubt; see the notes after the results.", "structure": {"cell": {"a": 5.8, "b": 8.219, "c": 5.841, "beta": 90.09}, "sites": [["Sr", "1a", 0, 0, 0], ["Sr", "1a", 0.4911, 0, 0.5046], ["Sr", "1b", 0.4974, 0.5, 0.4575], ["Sr", "1b", 0.9775, 0.5, 0.942], ["Zr", "2c", 0.4949, 0.2492, 0.9752], ["Zr", "2c", 0.9938, 0.2507, 0.4728], ["O", "1a", 0.5713, 0, 0.9492], ["O", "1a", 0.9277, 0, 0.4508], ["O", "1b", 0.0622, 0.5, 0.492], ["O", "2c", 0.2116, 0.2134, 0.7583], ["O", "2c", 0.2835, 0.2164, 0.2567], ["O", "2c", 0.7112, 0.2834, 0.6877], ["O", "2c", 0.7797, 0.2866, 0.1867]], "relaxed_in": "r²SCAN", "starting_structure": "a calculated one from the Open Quantum Materials Database"}, "values": {"formation_energy_with_its_atom_put_in_its_element_eV": 6.52, "the_same_with_no_atom_moved_eV": 6.56, "element_as": "O₂ molecules", "change_of_net_moment_muB": 0.0}, "ground_state": {"method": "r²SCAN", "program": "dft", "energy_above_hull_meV_per_atom": 57, "magnetic_order": "none"}, "notes_on_the_results": {"notes": ["Of the sites that DFT relaxed, the cheapest is O1.", "Relaxing moves the nearest atoms: 2 Zr by 0.02 Å outwards; 1 Sr by under 0.01 Å.", "The crystal's gap in r²SCAN is 0.21 eV, and the vacancy leaves no level deep in it, and no free electrons or holes. Its filled levels lie in the valence band or near it, so any electrons that it frees lie that low, which doesn't rule out a deep donor.", "A learned potential (PET-OMat) gave DFT its first guess, and found no other low minimum by pushing the atoms around this vacancy. Further sites were relaxed only with that potential, which puts O6, O3, O7 and 3 more higher, though it can misrank them.", "The remaining notes are on the crystal's structure and ground state.", "In r²SCAN, a gap as narrow as this crystal's is often half the real one, or less."]}, "run_times": {"this_property": ["The learned potential PET-OMat, relaxations of a supercell with a vacancy (75 atoms, 7 defect positions): 62 s on 16 vCPUs (AMD EPYC).", "r²SCAN relaxation in a fixed cell, 2 runs (2×2×2 k-mesh): 47 s (75 atoms, 5 steps) and 62 s (76 atoms, 4 steps) on 4 vCPUs (AMD EPYC).", "r²SCAN single point, 4 runs: from 23 s (19 atoms, 32 k-points) to 2.6 min (75 atoms, 2×2×2 k-mesh, spin-polarised) on 4 vCPUs, summing to 7.9 min.", "r²SCAN single point (19 atoms, 192 k-points): 13 s on 16 vCPUs (Intel Xeon 6975P-C).", "r²SCAN single point (75 atoms, 48 k-points): 5 s on one H100 GPU.", "Together these used 59 vCPU-minutes and 5 s of an H100.", "Its runs, timed or not, include those on the perfect crystal, but not any shared ones behind its element's energy."]}}